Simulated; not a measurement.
{"material": "amorphous Zr₅₃Ta₄₀Lu₇ oxide", "nominal_atomic_percent": {"Lu": 2.21, "O": 68.4, "Ta": 12.64, "Zr": 16.75}, "how_its_cells_were_made": "The learned potential PET-MAD-S 1.6 cooled 6 melts of about 99 atoms (starting temperature 4200 to 4500 K) at 92 to 98 K/ps, with its pressure corrected to DFT's, to 45% of their starting temperature, and then to 300 K in a few ps. VASP, in r²SCAN+rVV10 without spin, then relaxed each glass's atoms and volume at 0 K. Springs kept the hot anions from pairing. So fast a quench leaves more disorder than a real glass has, and the composition may really crystallise or unmix.", "cell": "Number 1 of 6. One cell's values scatter about the glass's.", "atoms_in_the_cell": {"Lu": 2, "O": 67, "Ta": 12, "Zr": 17}, "structure": {"method": "A learned potential's quench, last relaxed in r²SCAN+rVV10 by our DFT code.", "cubic_cell_side_angstrom": 10.656, "positions_angstrom": {"Lu": [[5.25, 1.89, 2.92], [3.8, 7.19, 9.6]], "O": [[4.95, 5.74, 5.6], [7.58, 0.07, 6.76], [10.14, 4.04, 4.58], [6.86, 6.47, 1.92], [1.71, 6.12, 9.16], [0.47, 0.03, 9.36], [4.59, 3.08, 4.92], [1.54, 4.66, 1.25], [5.8, 8.48, 3.56], [3.39, 10.48, 10.56], [2.44, 0.94, 7.59], [8.47, 9.91, 4.14], [4.81, 0.96, 6.59], [9.4, 1.86, 8.8], [9.26, 0.8, 0.86], [2.8, 8.75, 3.24], [10.14, 6.5, 5.5], [7.7, 4.42, 7.91], [9.47, 3.82, 2.17], [9.32, 4.32, 10.24], [5.37, 3.44, 7.55], [6.61, 6.77, 8.26], [4.13, 5.66, 8.05], [4.96, 1.13, 9.13], [7.36, 8.15, 5.83], [0.47, 3.94, 7.46], [1.34, 2.32, 10.47], [4.37, 6.12, 0.72], [9.05, 8.87, 8.17], [7.43, 5.57, 5.83], [7.16, 2.21, 9.83], [4.6, 6.18, 3.26], [2.51, 1.56, 5.16], [9.57, 1.64, 3.56], [8.38, 2.96, 5.98], [1.43, 3.08, 3.12], [10.28, 6.38, 1.94], [6.93, 1.49, 4.17], [5.29, 8.59, 0.61], [4.69, 0.13, 4.07], [8.41, 7.21, 3.67], [2.73, 9.4, 5.61], [7.04, 2.93, 1.81], [0.11, 8.34, 10.1], [1.81, 6.62, 6.66], [6.49, 4.71, 10.21], [2.64, 8.02, 0.64], [2.66, 4.19, 5.89], [4.94, 8.97, 8.77], [9.6, 6.18, 8.16], [5.8, 0.55, 1.33], [6.6, 4.58, 3.58], [4.42, 3.19, 0.32], [10.45, 1.21, 6.47], [1.95, 5.77, 3.86], [0.9, 0.29, 3.9], [0.07, 8.53, 3.76], [7.2, 9.98, 9.63], [0.87, 10.15, 1.4], [5.36, 9.25, 6.4], [4.05, 3.84, 2.62], [3.11, 1.18, 2.39], [8.87, 9.07, 1.44], [0.34, 8.75, 6.37], [2.31, 8.73, 8.6], [2.87, 3.24, 8.27], [8.28, 7.09, 10.5]], "Ta": [[1.76, 9.55, 10.57], [5.41, 10.3, 10.47], [5.51, 2.87, 9.45], [2.18, 5.04, 7.73], [8.64, 7.25, 1.76], [0.44, 4.82, 2.71], [8.73, 1.51, 7.09], [8.23, 5.53, 9.43], [3.74, 4.73, 4.35], [6.0, 5.3, 7.19], [3.64, 2.34, 6.57], [2.81, 10.59, 3.87]], "Zr": [[0.53, 2.15, 4.69], [9.41, 4.94, 6.44], [0.95, 1.92, 8.6], [8.63, 2.64, 0.54], [5.66, 4.83, 1.53], [9.3, 9.8, 10.04], [4.22, 7.79, 2.06], [8.09, 3.13, 3.77], [9.29, 8.38, 5.28], [0.41, 7.75, 8.15], [6.47, 10.07, 4.82], [6.86, 8.84, 7.81], [1.54, 7.76, 4.88], [3.66, 9.93, 7.35], [6.53, 6.63, 4.19], [2.52, 2.87, 1.28], [9.92, 10.45, 2.72]]}}, "density": {"method": "The volume that VASP's r²SCAN+rVV10 gave after the learned potential's quench.", "known_error": "It was 4% from the measured density (root mean square) in 45 oxide glasses and dense films.", "g_per_cm3": 7.06}, "thermal_conductivity": {"method": "Calculated by the harmonic theory of Allen and Feldman, in r²SCAN+rVV10 without spin, by our plane-wave PAW DFT code. That relaxed the cell's atoms again at its volume, to 0.003 eV/Å, and found its force constants by perturbation theory, at 500 eV and Γ. They were interpolated to 4×4×4 wavevectors, with the long-ranged forces of the Born charges. A mode's diffusivity sums its couplings to the others by the heat flux, and we gave that sum's delta function a Gaussian's standard deviation of 1.1 meV, which is four spacings of the lower half of the modes. The modes have Bose–Einstein statistics, and the structure is frozen at every temperature. Anharmonicity, the long free paths of sound waves, any electrons' heat and a film's interfaces are left out.", "known_error": "It usually reads low, and it failed its check on films. For about 55 bulk oxide glasses at room temperature, it gave a median 0.8 of the measured value, and 0.65 to 1.1 for eight in ten. About a quarter of those were measured as diffusivities, which we multiplied by our own heat capacities. For 19 oxide and nitride films the median was 0.8 too, but that range was 0.5 to 1.6, and it predicted the changes between one laboratory's films no better than assuming none. In–Zn and In–Ga–Zn oxides read 0.45 to 0.75, and no oxide of Hf or Zr could be checked. Other temperatures are nearly unchecked, and the cold values can be much lower still, as Si₃N₄'s was at 100 K.", "at_300_k_w_per_m_k": 0.923, "along_x_y_and_z_at_300_k_w_per_m_k": [0.965, 0.905, 0.9], "by_temperature_w_per_m_k": {"100 K": 0.432, "150 K": 0.616, "200 K": 0.754, "250 K": 0.852, "300 K": 0.923, "400 K": 1.01, "500 K": 1.06, "600 K": 1.09}}, "dielectric_response": {"method": "Perturbation theory in r²SCAN+rVV10 by our DFT code, on a shifted 2×2×2 mesh, with the ions' part from the harmonic modes at Γ. One soft mode can dominate that part in a cell.", "known_error": "These weren't themselves checked against measurements. In 356 oxide cells both constants were a median 2% above those of a method in VASP, whose static constant erred by about 25% against measured oxides. That one was 1.6 to 1.8 times too high for five of nine films with much La or Zr, and only 0.4 to 0.6 of the four highest measured constants, those of Nb₂O₅, SrTa₂O₆, LaLuO₃ and a bismuth borate.", "electronic_dielectric_constant": 4.73, "static_dielectric_constant": 26.1, "mean_born_charges_e": {"Lu": 3.85, "O": -2.54, "Ta": 5.96, "Zr": 5.36}}, "run_times": ["r²SCAN+rVV10 relaxation, perturbation theory with a field and Allen–Feldman sums in our DFT code (98 atoms): 519 s on 16 vCPUs (AMD EPYC)."]}